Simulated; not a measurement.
{"formula": "NaZnAsO4", "space_group": "P6_3", "property": "effective masses", "method": {"name": "r²SCAN without spin–orbit coupling or phonons, as the bare bands' conductivity masses, averaged over each edge's carriers at 300 K", "program": "The DFT code and BoltzTraP2 26.3.1", "known_error": "We have no test on bands as narrow as its holes', whose masses depend strongly on the functional, and whose real carriers often hop as small polarons, while in our tests the electrons' masses of 12 semiconductors were 8% off HSE06's."}, "notes": ["A carrier's mass is the harmonic mean over directions.", "The distance to the next band is the least at one k-point, among the states within 0.1 eV of the edge.", "The remaining notes are on the crystal's structure and ground state.", "The gap in r²SCAN is typically 20 to 30% too narrow, by our tests."], "structure": {"cell": {"a": 8.976, "c": 8.203}, "sites": [["Na", "2a", 0, 0, 0], ["Na", "2b", "1/3", "2/3", 0.0116], ["Na", "2b", "1/3", "2/3", 0.4271], ["Zn", "6c", 0.0154, 0.3392, 0.3058], ["As", "6c", 0.028, 0.3417, 0.6993], ["O", "6c", 0.0969, 0.8749, 0.2059], ["O", "6c", 0.0996, 0.5703, 0.2213], ["O", "6c", 0.1317, 0.3957, 0.5188], ["O", "6c", 0.1836, 0.412, 0.844]], "relaxed_in": "r²SCAN", "starting_structure": "a calculated one from the Materials Project"}, "values": {"electron_mass_mₑ": 0.43, "electron_masses_by_direction_mₑ": {"in the ab plane": 0.41, "along c": 0.46}, "electron_density_of_states_mass_mₑ": 0.42, "effective_density_of_conduction_states_at_300_K_per_cm3": 6.8e+18, "conduction_bottom_at": "Γ", "distance_to_the_next_conduction_band_eV": 1.8, "hole_mass_mₑ": 8.9, "hole_masses_by_direction_mₑ": {"in the ab plane": 28, "along c": 3.8}, "hole_density_of_states_mass_mₑ": 14, "effective_density_of_valence_states_at_300_K_per_cm3": 1.3e+21, "valence_top_at": "Γ", "distance_to_the_next_valence_band_eV": 0.0}, "ground_state": {"method": "r²SCAN", "program": "dft", "energy_above_hull_meV_per_atom": 0, "magnetic_order": "none"}, "notes_on_the_results": {"notes": ["Two bands meet at the valence top, to within 5 meV."]}, "run_times": {"this_property": ["r²SCAN single point with band energies, 5 runs (42 atoms, 3×3×3 k-mesh): from 19 s (bands at 15 k-points) to 5.7 min (bands at 320 k-points) on 16 vCPUs (Intel Xeon), summing to 14 min.", "r²SCAN single point with band energies (42 atoms, 3×3×3 k-mesh, bands at 1 k-point): 46 s on 4 vCPUs (Intel Xeon).", "BoltzTraP2, band interpolation and Boltzmann transport (42 atoms, 14 bands, 164 irreducible k-points): 5 s on 4 vCPUs (Intel Xeon).", "Together these used 3.8 vCPU-hours."]}}